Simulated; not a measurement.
{"formula": "CaPdSn6", "space_group": "Amm2", "property": "electric field gradients and quadrupole couplings", "method": {"name": "r²SCAN", "program": "our DFT code", "known_error": "In our tests on 74 crystals, 83 quadrupole couplings of various elements lay typically 10% from the measured ones, and within 25% four times in five, though small ones can be far off."}, "notes": ["The gradients are for atoms at rest. Vzz is the tensor's principal value of largest size. A coupling is the size of eQVzz/h, for the isotope's tabulated quadrupole moment Q (Stone, IAEA, INDC(NDS)-0833, 2021). A site's number counts its element's sites in the structure's order.", "Spin–orbit coupling is left out, which can move the gradients at and beside Sn. In our tests it moved some heavy elements' by next to nothing, and Bi's in Bi₂Se₃ by over half.", "The gradient at Pd is what is left of large parts that cancel. In our repeats of gradients over 0.3 × 10²¹ V/m² that passed our other checks, our DFT code's and VASP's sizes differed by over a quarter at 3 of 36 sites of Pd and 12 of 55 of Pt.", "The remaining notes are on the crystal's structure and ground state.", "r²SCAN puts grey tin, the reference for Sn, about 0.1 eV per atom too far below white tin, the metal (against the real difference in Mehl et al., arXiv:2010.07168). So a metal's formation energy can be about 0.1 eV too high for each Sn atom, as our fit to measured intermetallics also finds, with a wide scatter. That changes its energy above the hull only where elemental Sn is a competing phase."], "caution": "Some of these results are doubtful; see the notes after them.", "structure": {"cell": {"a": 4.311, "b": 8.67, "c": 11.048}, "sites": [["Ca", "2a", 0, 0, 0], ["Pd", "2a", 0, 0, 0.4019], ["Sn", "2b", 0.5, 0, 0.2336], ["Sn", "2b", 0.5, 0, 0.769], ["Sn", "4d", 0, 0.2452, 0.7441], ["Sn", "4e", 0.5, 0.1778, 0.5054]], "relaxed_in": "r²SCAN", "starting_structure": "a calculated one from the Alexandria database"}, "values": {"sites": {"Ca": {"Vzz_1e21_V_per_m2": 0.64, "asymmetry": 0.85, "Vzz_axis": "along b", "isotope": "43Ca", "quadrupole_coupling_size_MHz": 0.627, "highest_NQR_line_MHz": 0.124}, "Pd": {"Vzz_1e21_V_per_m2": 1.58, "asymmetry": 0.85, "isotope": "105Pd", "quadrupole_coupling_size_MHz": 25.2, "highest_NQR_line_MHz": 6.81}, "Sn1": {"Vzz_1e21_V_per_m2": 5.16, "asymmetry": 0.46}, "Sn2": {"Vzz_1e21_V_per_m2": 5.28, "asymmetry": 0.66}, "Sn3": {"Vzz_1e21_V_per_m2": -8.78, "asymmetry": 0.15}, "Sn4": {"Vzz_1e21_V_per_m2": 14.2, "asymmetry": 0.08}}}, "ground_state": {"method": "r²SCAN", "program": "our DFT code", "energy_above_hull_meV_per_atom": 149, "magnetic_order": "none"}, "notes_on_the_results": {"notes": ["At Pd, Sn1, Sn2, Sn3 and Sn4, a coarser mesh of k-points may change the gradient by up to a quarter, or by 0.04 × 10²¹ V/m² where it is small.", "Where the asymmetry is near 1, Vzz's sign and axis say little."]}, "run_times": {"this_property": ["Our DFT code, r²SCAN single point with electric field gradients, 2 runs (8 atoms): 20 s (960 k-points) and 28 s (2,000 k-points) on 16 vCPUs (AMD EPYC)."]}}